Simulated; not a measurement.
{"formula": "CuInTi4Se8", "space_group": "R3m", "property": "refractive index and optical absorption", "method": {"name": "r²SCAN by independent particles, moved to HSE06's gap, without excitons, local fields, phonons or spin–orbit coupling", "program": "dft", "known_error": "We have no test on magnets, and in our tests on 54 other crystals with direct gaps over 1.2 eV, it missed the refractive index measured below the gap by 3% on average."}, "notes": ["Spin–orbit coupling, which is left out, may change the gap and this spectrum.", "HSE06 can hold up moments and open a false gap in a compound that is really a metal, as many with one d electron or a mixed valence are.", "The onsets share the error of HSE06's gap. In our tests on 44 magnetic insulators of 3d metals, HSE06 missed the measured gap, mostly an edge of absorption, by 0.7 eV on average, and was usually too wide.", "The remaining notes are on the crystal's structure and ground state.", "r²SCAN can choose the wrong magnetic order, or give one to a crystal that really has none."], "caution": "Some of these results are doubtful; see the notes after them.", "values": {"refractive_index_at_long_wavelengths": 3.5, "electronic_permittivity": 12.3, "refractive_index_at_589_nm": 3.23, "refractive_index_at_589_nm_by_polarisation": {"across c": 3.35, "along c": 2.98}, "birefringence_at_long_wavelengths": 0.077, "birefringence_at_589_nm": 0.368, "abbe_number": null, "onset_of_direct_absorption_at_1_per_μm_eV": 1.16, "onset_of_direct_absorption_at_10_per_μm_eV": 1.27, "direct_absorption_at_589_nm_per_μm": 37}, "structure": {"cell": {"a": 7.582, "c": 18.771}, "sites": [["Cu", "3a", 0, 0, 0], ["In", "3a", 0, 0, 0.2538], ["Ti", "3a", 0, 0, 0.6247], ["Ti", "9b", 0.1881, 0.8119, 0.4528], ["Se", "3a", 0, 0, 0.3904], ["Se", "3a", 0, 0, 0.8734], ["Se", "9b", 0.1613, 0.8387, 0.7044], ["Se", "9b", 0.1811, 0.8189, 0.1988]], "relaxed_in": "r²SCAN", "starting_structure": "a calculated one from the Open Quantum Materials Database"}, "ground_state": {"method": "r²SCAN", "program": "dft", "energy_above_hull_meV_per_atom": 12, "magnetic_order": "antiferromagnetic"}, "notes_on_the_results": {"notes": ["Every transition is moved up by 0.72 eV, which makes the least direct gap 1.16 eV, as in HSE06. The band gap in HSE06 is 1.00 eV, and without phonons nothing is absorbed between the two.", "The transition across r²SCAN's least direct gap is weak: its Kane energy 2|p|²/m is 0.02 eV, as a mean over polarisations (0.03 across c and 0.00 along c). No transition at that point up to 3.0 eV higher has a mean Kane energy of 1 eV.", "Up to 8 eV, the mean ε₂, smoothed by 0.1 eV, has peaks of 13 at 1.9 eV and 9.9 at 5.4 eV.", "Light of 589 nm lies above the direct gap, so the index there is the real part of a complex one, which we haven't tested and which can change fast with the wavelength. The mean index doesn't rise from 656 nm to 486, where it is 3.56 and 2.68, so it has no Abbe number.", "Sunlight (AM1.5G) offers 48.0 mA/cm² above the band gap of 1.00 eV, of which a film 500 nm thick on a mirror, with no reflection at its front, absorbs 41.9 by direct transitions. With only the radiative loss of a perfect absorber with that gap, a film's efficiency would be 27.5%. That is as uncertain as the absorption near the edge.", "The shift exceeds the gap that it corrects, so the strength of the absorption near the edge is uncertain. Where that absorption is strong, the index is uncertain too, even at long wavelengths. In a magnet one shift for all transitions is crude, and those within an ion's own shell, which colour many such crystals, are missing.", "The remaining notes are on the crystal's structure and ground state.", "The crystal's relaxation began in space group F-43m with 14 atoms in the primitive cell, and didn't keep that symmetry.", "Without a U, the gap in r²SCAN of a compound with moments on an open d shell can be several times too narrow."]}, "run_times": {"this_property": ["HSE06 single point with band energies (28 atoms, 16 k-points, bands at 5 k-points, spin-polarised): 3.8 min on 32 vCPUs (Intel Xeon).", "r²SCAN single point with independent-particle optics (28 atoms, 64 k-points, 365 bands, k·p interpolation between the k-points, spin-polarised): 2.1 min on 16 vCPUs (Intel Xeon).", "r²SCAN single point with independent-particle optics (28 atoms, 64 k-points, 1 k-point for the optics, 75 empty bands, spin-polarised): 97 s on 16 vCPUs (Intel Xeon).", "Together these used 3.0 vCPU-hours."]}}